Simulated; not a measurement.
{"formula": "SnGeSe2", "space_group": "P2_1/m", "property": "plasma frequency and Fermi velocity", "method": {"name": "r²SCAN+rVV10", "program": "The DFT code and BoltzTraP2 26.3.1", "known_error": "In our tests on 28 metals, its plasma frequencies missed the measured ones by 13% in the median and were mostly too high, most of all in the magnets Fe and FeSn, at 1.7 and 2.6 times the measured."}, "caution": "Some of these results are doubtful; see the notes after them.", "structure": {"cell": {"a": 7.085, "b": 4.08, "c": 7.252, "beta": 109.1}, "sites": [["Sn", "2e", 0.2338, 0.25, -0.0106], ["Ge", "2e", 0.7264, 0.25, 0.4942], ["Se", "2e", 0.0023, 0.25, 0.2528], ["Se", "2e", 0.4904, 0.25, 0.7199]], "relaxed_in": "r²SCAN+rVV10", "starting_structure": "a calculated one from the Alexandria database"}, "values": {"plasma_frequency_eV": null, "rms_fermi_velocity_1e5_m_per_s": null, "resistivity_times_mean_free_path_1e-16_ohm_m2": null}, "ground_state": {"method": "r²SCAN+rVV10", "program": "dft", "energy_above_hull_meV_per_atom": 68, "magnetic_order": "none"}, "notes_on_the_results": {"notes": ["The sums over the Fermi surface are at 300 K, without spin–orbit coupling. The plasma frequency is Drude's, unscreened. All electrons are taken to have one mean free path λ, which isn't calculated. Correlations that make electrons heavier are left out. The figures below failed a check, so they are only a guide, and aren't given as values.", "The plasma frequency is 0.18 eV at 9° from the normal to the bc plane, 0.14 along b and 0.13 at 9° from c, with a root mean square of 0.15. The root-mean-square velocity is 3.99 × 10⁵ m/s. On their own k-mesh, these sums have 0.001 states per eV and atom at the Fermi level.", "The resistivity times λ is 6800 × 10⁻¹⁶ Ω m² at 14° from the normal to the bc plane, 9800 along b and 12000 at 14° from c, with a harmonic mean of 9000. A product of over 999 isn't given as a value, since it is only rough, and the k-mesh's noise can make it far too low.", "With under 0.02 states per eV and atom at the Fermi level the sums are unsure, since the k-meshes may miss or misjudge such small pockets of carriers. The valence and conduction bands overlap by next to nothing, if at all, so the number of carriers depends strongly on the temperature.", "These figures aren't quite converged: between the two densest k-meshes that were used, the lowest, the middle and the highest plasma frequency differ by 0.00, 0.00 and 0.01 eV, and their root mean square by 3%.", "A plasma frequency under 0.2 eV may be mostly the k-mesh's noise.", "A check of the slopes at some points suggests that the interpolation makes the plasma frequency about 4% too low.", "The remaining notes are on the crystal's structure and ground state.", "Started from a learned potential's guess instead, DFT relaxes the crystal into another form, with space group P2_1/m and 24.98 Å³ per atom, which is 21 meV per atom lower.", "Another structure of this formula, one from the Materials Project in space group Pmc2_1, lies 47 meV per atom below the crystal.", "The ground state's bands, in r²SCAN+rVV10, touch or overlap only slightly, and that functional can close a real gap."]}, "run_times": {"this_property": ["r²SCAN+rVV10 single point with band energies, 19 runs (8 atoms, 120 k-points): from 8 s (bands at 320 k-points) to 53 s (bands at 2,418 k-points) on 16 vCPUs, summing to 9.4 min.", "BoltzTraP2, band interpolation and Boltzmann transport, 4 runs (8 atoms, 4 bands): from 3 s (113 irreducible k-points) to 19 s (2,124 irreducible k-points) on 4 vCPUs (AMD EPYC), summing to 30 s.", "BoltzTraP2, band interpolation and Boltzmann transport, 2 runs (8 atoms, 4 bands): 2.4 min (5,952 irreducible k-points) and 18 min (16,930 irreducible k-points) on 32 vCPUs.", "Together these used 13 vCPU-hours."]}}